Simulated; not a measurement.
{"material": "GaN with In on 8.33% of the cation sites, stress-free", "series": ["GaN with 4 X on cation sites, in a cell of 48 formula units, stress-free: the element X changes", "Wurtzites with 4 In on cation sites, in a cell of 48 formula units, stress-free: the host changes", "GaN with n In on cation sites, in a cell of 48 formula units, stress-free: the number n changes"], "method": "Plane-wave PAW DFT in our DFT code, with static nuclei, in a neutral periodic cell of 48 formula units, Ga44In4N48. Structures were searched with the learned potential PET-MAD, which also proposed the steps, and relaxed on r²SCAN+rVV10's forces at the k-point (¼, ¼, ¼). Values in r²SCAN, PBEsol and LDA are each relaxed again in that functional, on its own lattice, and HSE06's are single points on the r²SCAN+rVV10 structures. Energies, gaps and charges are taken on four k-points that include Γ, after a search for lower electronic states, which also tries spin in the main method, and in the others if the gap is narrow. A gap is between the last filled and the first empty level there, a defect's included. The smooth cutoff is centred at 570 eV, or 510 eV in HSE06. The cell's size and c/a are free, and it keeps its hexagonal or cubic shape. The cations are in one fixed quasi-random arrangement. Coordinations are Hoppe's effective ones, with their weighted bond lengths. The layered structure is the wurtzite's own cell, relaxed with each column's mean buckling held at zero, so it needn't be a minimum. Rock salt and zinc blende have a quasi-random arrangement of their own. Two cells' levels are lined up by the mean electrostatic potential at their N atoms. There is no vibrational, surface or interface energy.", "known_errors": ["The checks against measurements give mean differences, for r²SCAN+rVV10 unless another method is named. Our marks were set beforehand. A value's is in brackets, and changes between compositions or stresses have to be within 50% of their size, with 80% going the right way.", "The lattice constant a, against AlScN and GaScN films: 0.8% off on 13 values (mark 1%); the changes are 31% off; 9 of 9 go the right way. This met our marks.", "The ratio c/a, against AlScN, AlBN, GaScN and ZnMgO films: 0.9% off on 20 values (mark 1.5%); the changes are 33% off; 12 of 12 go the right way. This met our marks.", "The HSE06 gap, against AlScN, AlBN, AlYN and ZnMgO films: 12% off on 13 values (mark 10%); the changes are 39% off; 7 of 8 go the right way. This missed our marks.", "The dopant's share past which rock salt is lower than wurtzite, against where it first appears in films: 33% off on 4 values (mark 25%). This missed our marks. It's 49% against 35 to 40% in AlScN, 37% against 58% in ZnMgO, and 19% against 30% in AlCrN.", "Other dopants weren't checked, nor the effects of vacancies or strain.", "VASP's r²SCAN+rVV10 differs by 1% on 7 energies (of 339 meV per formula unit on average).", "In undoped crystals, on 33 energies (of 350 meV per formula unit on average), the differences from the RPA are 3% for r²SCAN+rVV10, 5% for r²SCAN, 9% for PBEsol, 6% for LDA and 4% for HSE06.", "A doped cell's stress-free phases are searched twice, the second time harder. So a lower form may remain.", "Another quasi-random arrangement of the dopants changed 36 energies between phases by 5% on average, and 27 meV per formula unit at most."], "energy_over_the_wurtzite_phase_meV_per_formula_unit": {"layered hexagonal (held flat)": {"r²SCAN+rVV10": 472.6, "r²SCAN": 477.8, "PBEsol": 452.6, "LDA": 471.0, "HSE06": 474.3, "methods_agree_on_the_sign": "yes"}, "rock salt": {"r²SCAN+rVV10": 857.2, "r²SCAN": 913.2, "PBEsol": 831.4, "LDA": 851.1, "HSE06": 927.3, "methods_agree_on_the_sign": "yes"}, "zinc blende": {"r²SCAN+rVV10": 14.0, "r²SCAN": 14.4, "PBEsol": 11.7, "LDA": 10.8, "HSE06": 19.2, "methods_agree_on_the_sign": "yes"}}, "lowest_of_these": {"r²SCAN+rVV10": "wurtzite", "r²SCAN": "wurtzite", "PBEsol": "wurtzite", "LDA": "wurtzite", "HSE06": "wurtzite"}, "changes": {"from": "GaN, stress-free", "the layered hexagonal (held flat) phase's energy over the wurtzite phase's, in meV per formula unit": {"r²SCAN+rVV10": -17.6, "r²SCAN": -17.6, "PBEsol": -15.5, "LDA": -16.0, "HSE06": -15.4, "methods_agree_on_the_sign": "yes"}, "the rock salt phase's energy over the wurtzite phase's, in meV per formula unit": {"r²SCAN+rVV10": -34.1, "r²SCAN": -33.9, "PBEsol": -29.1, "LDA": -29.5, "HSE06": -27.8, "methods_agree_on_the_sign": "yes"}, "the zinc blende phase's energy over the wurtzite phase's, in meV per formula unit": {"r²SCAN+rVV10": 0.3, "r²SCAN": 0.4, "PBEsol": 0.1, "LDA": 0.0, "HSE06": 0.3, "methods_agree_on_the_sign": "too close to tell"}, "the wurtzite phase's gap, in eV": {"r²SCAN+rVV10": -0.32, "r²SCAN": -0.31, "PBEsol": -0.29, "LDA": -0.31, "HSE06": -0.33, "methods_agree_on_the_sign": "yes"}, "the wurtzite phase's last filled and first empty levels, in eV": {"HSE06": [0.04, -0.3]}}, "phases": {"wurtzite": {"search": "PET-MAD relaxed 51 starts, of which 51 kept this phase, and r²SCAN+rVV10 refined 2.", "r²SCAN+rVV10": {"a_A": 3.207, "c_A": 5.217, "c_over_a": 1.627, "mean_u": 0.377, "least_and_most_buckling_of_a_column_A": [0.56, 0.68], "volume_per_cation_site_A3": 23.23, "by_element": {"Ga": {"coordination": 4.0, "bond_A": 1.948, "bader_charge_e": 1.67}, "In": {"coordination": 4.0, "bond_A": 2.113, "bader_charge_e": 1.58}, "N": {"coordination": 3.9, "bond_A": 1.957, "bader_charge_e": -1.66}}}, "r²SCAN": {"a_A": 3.214, "c_A": 5.229}, "PBEsol": {"a_A": 3.212, "c_A": 5.228}, "LDA": {"a_A": 3.182, "c_A": 5.183}, "gap_eV": {"r²SCAN+rVV10": 2.05, "r²SCAN": 2.05, "PBEsol": 1.6, "LDA": 1.82, "HSE06": 2.93}}, "layered hexagonal (held flat)": {"r²SCAN+rVV10": {"a_A": 3.334, "c_A": 4.742, "c_over_a": 1.422, "mean_u": 0.5, "least_and_most_buckling_of_a_column_A": [0.0, 0.0], "volume_per_cation_site_A3": 22.83, "by_element": {"Ga": {"coordination": 3.5, "bond_A": 1.938, "bader_charge_e": 1.7}, "In": {"coordination": 4.3, "bond_A": 2.141, "bader_charge_e": 1.65}, "N": {"coordination": 3.4, "bond_A": 1.947, "bader_charge_e": -1.7}}}, "r²SCAN": {"a_A": 3.334, "c_A": 4.791}, "PBEsol": {"a_A": 3.339, "c_A": 4.762}, "LDA": {"a_A": 3.311, "c_A": 4.71}, "gap_eV": {"r²SCAN+rVV10": 1.69, "r²SCAN": 1.67, "PBEsol": 1.22, "LDA": 1.48, "HSE06": 2.52}, "last_filled_and_first_empty_levels'_shifts_from_the_wurtzite_phase_eV": {"HSE06": [0.4, -0.01]}}, "rock salt": {"search": "PET-MAD relaxed 51 starts, of which 51 kept this phase, and r²SCAN+rVV10 refined 2.", "r²SCAN+rVV10": {"a_A": 4.252, "volume_per_cation_site_A3": 19.22, "by_element": {"Ga": {"coordination": 5.9, "bond_A": 2.114, "bader_charge_e": 1.75}, "In": {"coordination": 6.0, "bond_A": 2.225, "bader_charge_e": 1.75}, "N": {"coordination": 5.9, "bond_A": 2.121, "bader_charge_e": -1.75}}}, "r²SCAN": {"a_A": 4.261}, "PBEsol": {"a_A": 4.262}, "LDA": {"a_A": 4.224}, "gap_eV": {"r²SCAN+rVV10": 1.09, "r²SCAN": 1.07, "PBEsol": 0.48, "LDA": 0.49, "HSE06": 1.86}, "last_filled_and_first_empty_levels'_shifts_from_the_wurtzite_phase_eV": {"HSE06": [0.08, -0.98]}}, "zinc blende": {"search": "PET-MAD relaxed 51 starts, of which 51 kept this phase, and r²SCAN+rVV10 refined 2.", "r²SCAN+rVV10": {"a_A": 4.53, "volume_per_cation_site_A3": 23.23, "by_element": {"Ga": {"coordination": 4.0, "bond_A": 1.949, "bader_charge_e": 1.65}, "In": {"coordination": 4.0, "bond_A": 2.115, "bader_charge_e": 1.55}, "N": {"coordination": 3.9, "bond_A": 1.957, "bader_charge_e": -1.64}}}, "r²SCAN": {"a_A": 4.54}, "PBEsol": {"a_A": 4.538}, "LDA": {"a_A": 4.496}, "gap_eV": {"r²SCAN+rVV10": 1.87, "r²SCAN": 1.86, "PBEsol": 1.43, "LDA": 1.64, "HSE06": 2.72}, "last_filled_and_first_empty_levels'_shifts_from_the_wurtzite_phase_eV": {"HSE06": [0.01, -0.19]}}}, "r²SCAN+rVV10_structure_of_the_wurtzite_phase": {"cell_A": [[9.62, 0.0, 0.0], [0.0, 11.108, 0.0], [0.0, 0.0, 10.434]], "fractional_positions": {"Ga": "0.9993 0.0013 0.9999; 0.1656 0.2501 0.9996; 0.0010 0.1667 0.2500; 0.1628 0.4161 0.2471; 0.9963 0.9999 0.4998; 0.1627 0.2510 0.5000; 0.9999 0.1670 0.7494; 0.1624 0.4170 0.7536; 0.9987 0.5004 0.9999; 0.1651 0.7498 0.0003; 0.0018 0.6668 0.2499; 0.1633 0.9161 0.2465; 0.9960 0.4992 0.5000; 0.1621 0.7515 0.4997; 0.0006 0.6660 0.7495; 0.1633 0.9163 0.7538; 0.3326 0.0001 0.0006; 0.5006 0.2474 0.0036; 0.3309 0.1689 0.2475; 0.5021 0.4121 0.2477; 0.5041 0.2472 0.4965; 0.3315 0.1647 0.7529; 0.3315 0.5011 0.0048; 0.4985 0.7511 0.9969; 0.3306 0.6714 0.2478; 0.5003 0.9190 0.2467; 0.5025 0.7521 0.5039; 0.3297 0.6710 0.7531; 0.5014 0.9169 0.7535; 0.6679 0.0002 0.9998; 0.8337 0.2494 0.9995; 0.6685 0.1649 0.2497; 0.8356 0.4126 0.2499; 0.6712 0.9985 0.4995; 0.8337 0.2489 0.4995; 0.6682 0.1626 0.7493; 0.8368 0.4158 0.7503; 0.6691 0.4985 0.0007; 0.8362 0.7517 0.9971; 0.8363 0.9193 0.2493; 0.6734 0.4987 0.5012; 0.8354 0.7508 0.5033; 0.6696 0.6690 0.7504; 0.8350 0.9174 0.7502", "In": "0.3327 0.0001 0.4989; 0.5007 0.4145 0.7524; 0.3318 0.5015 0.4946; 0.6670 0.6677 0.2499", "N": "0.0004 0.0028 0.1866; 0.1651 0.2507 0.1861; 0.9990 0.1650 0.4383; 0.1512 0.4117 0.4322; 0.0003 0.0012 0.6881; 0.1670 0.2507 0.6890; 0.9999 0.1669 0.9369; 0.1657 0.4169 0.9414; 0.9980 0.5009 0.1870; 0.1647 0.7500 0.1865; 0.9983 0.6647 0.4385; 0.1519 0.9124 0.4323; 0.9998 0.4998 0.6880; 0.1644 0.7523 0.6880; 0.0004 0.6659 0.9366; 0.1651 0.9165 0.9411; 0.3312 0.0015 0.1900; 0.5007 0.2457 0.1896; 0.3317 0.1805 0.4329; 0.5149 0.4115 0.4354; 0.3316 0.9975 0.7024; 0.4998 0.2352 0.6829; 0.3329 0.1674 0.9405; 0.4989 0.4158 0.9550; 0.3331 0.5008 0.1943; 0.4885 0.7570 0.1813; 0.3335 0.6832 0.4338; 0.5140 0.9123 0.4329; 0.3202 0.5072 0.6969; 0.4994 0.7504 0.6920; 0.3317 0.6671 0.9401; 0.5007 0.9181 0.9400; 0.6685 0.9997 0.1868; 0.8348 0.2475 0.1874; 0.6697 0.1636 0.4371; 0.8342 0.4141 0.4372; 0.6681 0.9972 0.6879; 0.8329 0.2494 0.6878; 0.6668 0.1666 0.9376; 0.8342 0.4154 0.9375; 0.6694 0.4877 0.1853; 0.8466 0.7572 0.1828; 0.6681 0.6661 0.4528; 0.8341 0.9150 0.4374; 0.6797 0.5054 0.6869; 0.8361 0.7520 0.6906; 0.6674 0.6666 0.9401; 0.8338 0.9180 0.9371"}}, "run_times": ["one phase's search with PET-MAD, and its r²SCAN+rVV10 relaxations in our DFT code, 3 runs (96 atoms): 129 to 169 s each on 4 vCPUs (AMD EPYC).", "one phase's search with PET-MAD, and its r²SCAN+rVV10 relaxations in our DFT code, 3 runs (96 atoms): 137 to 179 s each on 8 vCPUs (AMD EPYC).", "one route's r²SCAN+rVV10 relaxations and elastic bands in our DFT code, with starts and steps from PET-MAD (96 atoms): 856 s on 4 vCPUs (AMD EPYC).", "r²SCAN+rVV10 single points in our DFT code, with a search for lower electronic states and Bader charges (96 atoms): 386 s on 8 vCPUs (AMD EPYC).", "the phases, bands and saddle relaxed again in r²SCAN, in our DFT code, with steps from PET-MAD (96 atoms): 789 s on 4 vCPUs (AMD EPYC).", "r²SCAN single points in our DFT code, with a search for lower electronic states (96 atoms): 113 s on 8 vCPUs (AMD EPYC).", "the phases, bands and saddle relaxed again in PBEsol, in our DFT code, with steps from PET-MAD (96 atoms): 436 s on 4 vCPUs (AMD EPYC).", "PBEsol single points in our DFT code, with a search for lower electronic states (96 atoms): 121 s on 8 vCPUs (AMD EPYC).", "the phases, bands and saddle relaxed again in LDA, in our DFT code, with steps from PET-MAD (96 atoms): 391 s on 4 vCPUs (AMD EPYC).", "LDA single points in our DFT code, with a search for lower electronic states (96 atoms): 114 s on 8 vCPUs (AMD EPYC).", "HSE06 single points in our DFT code, with a search for lower electronic states (96 atoms): 66 s on one H200."]}